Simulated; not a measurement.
{"series": "the reactions of one O vacancy (at O222, a vacancy of O) in a stack of amorphous SiO₂ on amorphous InGaZnO₄, by the reagent", "what_changes": "the reagent", "about": "These values are gathered from the members' own records, and the series may have further members that aren't given here. A pair of members is compared in the methods that have both. The methods disagree on it if two put it in opposite orders, each by more than any stated margin, and it's otherwise too close to tell if one is within that margin. Signs are counted likewise. A percentage is null where the mean size is within the margin. Agreement between methods doesn't show that they're right.", "quantities": [{"quantity": "the barrier from the start, in eV", "methods_and_checks": [{"for": ["H that leaves", "a proton that strips its H"], "about": "Plane-wave PAW DFT, with waves that fade out about a cutoff of 510 eV and end at 561, the one k-point (¼, ¼, ¼) and 0.01 eV of Gaussian smearing. A learned potential proposed each route, and r²SCAN and HSE06 each relaxed its ends and its elastic band, unless a member's note says otherwise. The other hybrids are single points on HSE06's path, and the other functionals on r²SCAN's. Each member has its own lowest route, so the partner atoms can differ, as well as what the series changes. A route has a start and an end. Each is this route's own local minimum, with the reactants or the products side by side, and their lowest form can lie well under it. Against 10 measured activation energies of H₂'s reaction with dangling bonds and of the H's loss, with zero-point terms, HSE06 was 0.35 eV off on average (16% of their size). That missed our marks, but beat predicting no change between like cases. The others' mean misses were: HISS 0.36 eV (17%), r²SCAN 0.39 eV (18%). At the Si and Ge of a channel, its barriers counted from H₂ in the gas were on average 0.33 eV too low (21%), and its energies to free an H atom 0.48 eV too high (18%). Some of the measured barriers count from H₂ dissolved in the oxide, which could move that first error by 0.1 eV (6%) either way. Those are all in Si, SiGe, SiC or SiO₂, and no other material's, passivant's or step's energy was checked."}, {"for": ["H₂"], "about": "Plane-wave PAW DFT, with waves that fade out about a cutoff of 510 eV and end at 561, the one k-point (¼, ¼, ¼) and 0.01 eV of Gaussian smearing. A learned potential proposed each route, and r²SCAN and HSE06 each relaxed its ends and its elastic band, unless a member's note says otherwise. The other hybrids are single points on HSE06's path, and the other functionals on r²SCAN's. Each member has its own lowest route, so the partner atoms can differ, as well as what the series changes. A route has a start and an end. Each is this route's own local minimum, with the reactants or the products side by side, and their lowest form can lie well under it. A site alone was relaxed once from the clean stack's structure, with no search for lower forms. Against 10 measured activation energies of H₂'s reaction with dangling bonds and of the H's loss, with zero-point terms, HSE06 was 0.35 eV off on average (16% of their size). That missed our marks, but beat predicting no change between like cases. The others' mean misses were: HISS 0.36 eV (17%), r²SCAN 0.39 eV (18%). At the Si and Ge of a channel, its barriers counted from H₂ in the gas were on average 0.33 eV too low (21%), and its energies to free an H atom 0.48 eV too high (18%). Some of the measured barriers count from H₂ dissolved in the oxide, which could move that first error by 0.1 eV (6%) either way. Those are all in Si, SiGe, SiC or SiO₂, and no other material's, passivant's or step's energy was checked."}], "members": [{"member": "H that leaves", "note": "The step is H in the O vacancy → the vacancy + H on a nearby anion, in a cell of charge +1. In r²SCAN another route's start, with the reactants placed otherwise, lies 0.18 eV under this one's, so the barrier from there is that much higher. In r²SCAN another route's end, with the products placed otherwise, lies 0.41 eV under this one's, so the barrier from there is that much higher.", "HSE06": 1.35, "HISS": 1.57, "r²SCAN": 1.27}, {"member": "H₂", "note": "The step is the O vacancy + H₂ → 2 H on its cations. The two paths differ in whether Ga4–O79 changes, so some of the functionals' spread may come from that.", "HSE06": 0.86, "HISS": 0.87, "r²SCAN": 0.93, "r²SCAN+rVV10": 0.94, "RPBE": 1.0}, {"member": "a proton that strips its H", "note": "The step is H in the O vacancy + H on a nearby anion → the vacancy + H₂, in a cell of charge +2. In HSE06 and r²SCAN an atom over 5 Å away moves by over 0.4 Å between the ends, so the energies may include a change in the stack itself. The two paths differ in whether In21–O82 changes, so some of the functionals' spread may come from that.", "HSE06": 1.72, "HISS": 1.75, "r²SCAN": 1.6}], "agreement": {"margin": 0.05, "all methods": {"on_each_member's_sign": {"agree": 3, "disagree": 0}, "on_each_pair's_order": {"agree": 3, "disagree": 0}}, "HISS against HSE06": {"on_each_member's_sign": {"agree": 3, "disagree": 0}, "on_each_pair's_order": {"agree": 3, "disagree": 0}, "mean_difference": 0.0867, "mean_absolute_difference_as_percent_of_the_mean_size": 6.6, "mean_absolute_difference_in_changes_between_members_as_percent_of_their_mean_size": 24.4}, "r²SCAN against HSE06": {"on_each_member's_sign": {"agree": 3, "disagree": 0}, "on_each_pair's_order": {"agree": 3, "disagree": 0}, "mean_difference": -0.0433, "mean_absolute_difference_as_percent_of_the_mean_size": 6.9, "mean_absolute_difference_in_changes_between_members_as_percent_of_their_mean_size": 22.1}}}, {"quantity": "the reverse barrier, in eV", "methods_and_checks": [{"for": ["H that leaves", "a proton that strips its H"], "about": "Plane-wave PAW DFT, with waves that fade out about a cutoff of 510 eV and end at 561, the one k-point (¼, ¼, ¼) and 0.01 eV of Gaussian smearing. A learned potential proposed each route, and r²SCAN and HSE06 each relaxed its ends and its elastic band, unless a member's note says otherwise. The other hybrids are single points on HSE06's path, and the other functionals on r²SCAN's. Each member has its own lowest route, so the partner atoms can differ, as well as what the series changes. A route has a start and an end. Each is this route's own local minimum, with the reactants or the products side by side, and their lowest form can lie well under it. Against 10 measured activation energies of H₂'s reaction with dangling bonds and of the H's loss, with zero-point terms, HSE06 was 0.35 eV off on average (16% of their size). That missed our marks, but beat predicting no change between like cases. The others' mean misses were: HISS 0.36 eV (17%), r²SCAN 0.39 eV (18%). At the Si and Ge of a channel, its barriers counted from H₂ in the gas were on average 0.33 eV too low (21%), and its energies to free an H atom 0.48 eV too high (18%). Some of the measured barriers count from H₂ dissolved in the oxide, which could move that first error by 0.1 eV (6%) either way. Those are all in Si, SiGe, SiC or SiO₂, and no other material's, passivant's or step's energy was checked."}, {"for": ["H₂"], "about": "Plane-wave PAW DFT, with waves that fade out about a cutoff of 510 eV and end at 561, the one k-point (¼, ¼, ¼) and 0.01 eV of Gaussian smearing. A learned potential proposed each route, and r²SCAN and HSE06 each relaxed its ends and its elastic band, unless a member's note says otherwise. The other hybrids are single points on HSE06's path, and the other functionals on r²SCAN's. Each member has its own lowest route, so the partner atoms can differ, as well as what the series changes. A route has a start and an end. Each is this route's own local minimum, with the reactants or the products side by side, and their lowest form can lie well under it. A site alone was relaxed once from the clean stack's structure, with no search for lower forms. Against 10 measured activation energies of H₂'s reaction with dangling bonds and of the H's loss, with zero-point terms, HSE06 was 0.35 eV off on average (16% of their size). That missed our marks, but beat predicting no change between like cases. The others' mean misses were: HISS 0.36 eV (17%), r²SCAN 0.39 eV (18%). At the Si and Ge of a channel, its barriers counted from H₂ in the gas were on average 0.33 eV too low (21%), and its energies to free an H atom 0.48 eV too high (18%). Some of the measured barriers count from H₂ dissolved in the oxide, which could move that first error by 0.1 eV (6%) either way. Those are all in Si, SiGe, SiC or SiO₂, and no other material's, passivant's or step's energy was checked."}], "members": [{"member": "H that leaves", "note": "The step is H in the O vacancy → the vacancy + H on a nearby anion, in a cell of charge +1. In r²SCAN another route's start, with the reactants placed otherwise, lies 0.18 eV under this one's, so the barrier from there is that much higher. In r²SCAN another route's end, with the products placed otherwise, lies 0.41 eV under this one's, so the barrier from there is that much higher.", "HSE06": 1.01, "HISS": 1.04, "r²SCAN": 0.93}, {"member": "H₂", "note": "The step is the O vacancy + H₂ → 2 H on its cations. The two paths differ in whether Ga4–O79 changes, so some of the functionals' spread may come from that.", "HSE06": 1.91, "HISS": 2.1, "r²SCAN": 1.85, "r²SCAN+rVV10": 1.83, "RPBE": 1.72}, {"member": "a proton that strips its H", "note": "The step is H in the O vacancy + H on a nearby anion → the vacancy + H₂, in a cell of charge +2. In HSE06 and r²SCAN an atom over 5 Å away moves by over 0.4 Å between the ends, so the energies may include a change in the stack itself. The two paths differ in whether In21–O82 changes, so some of the functionals' spread may come from that.", "HSE06": 0.58, "HISS": 0.66, "r²SCAN": 0.57}], "agreement": {"margin": 0.05, "all methods": {"on_each_member's_sign": {"agree": 3, "disagree": 0}, "on_each_pair's_order": {"agree": 3, "disagree": 0}}, "HISS against HSE06": {"on_each_member's_sign": {"agree": 3, "disagree": 0}, "on_each_pair's_order": {"agree": 3, "disagree": 0}, "mean_difference": 0.1, "mean_absolute_difference_as_percent_of_the_mean_size": 8.6, "mean_absolute_difference_in_changes_between_members_as_percent_of_their_mean_size": 12.0}, "r²SCAN against HSE06": {"on_each_member's_sign": {"agree": 3, "disagree": 0}, "on_each_pair's_order": {"agree": 3, "disagree": 0}, "mean_difference": -0.05, "mean_absolute_difference_as_percent_of_the_mean_size": 4.3, "mean_absolute_difference_in_changes_between_members_as_percent_of_their_mean_size": 5.3}}}, {"quantity": "the reaction energy, in eV", "methods_and_checks": [{"for": ["H that leaves", "a proton that strips its H"], "about": "Plane-wave PAW DFT, with waves that fade out about a cutoff of 510 eV and end at 561, the one k-point (¼, ¼, ¼) and 0.01 eV of Gaussian smearing. A learned potential proposed each route, and r²SCAN and HSE06 each relaxed its ends and its elastic band, unless a member's note says otherwise. The other hybrids are single points on HSE06's path, and the other functionals on r²SCAN's. Each member has its own lowest route, so the partner atoms can differ, as well as what the series changes. A route has a start and an end. Each is this route's own local minimum, with the reactants or the products side by side, and their lowest form can lie well under it. Against 10 measured activation energies of H₂'s reaction with dangling bonds and of the H's loss, with zero-point terms, HSE06 was 0.35 eV off on average (16% of their size). That missed our marks, but beat predicting no change between like cases. The others' mean misses were: HISS 0.36 eV (17%), r²SCAN 0.39 eV (18%). At the Si and Ge of a channel, its barriers counted from H₂ in the gas were on average 0.33 eV too low (21%), and its energies to free an H atom 0.48 eV too high (18%). Some of the measured barriers count from H₂ dissolved in the oxide, which could move that first error by 0.1 eV (6%) either way. Those are all in Si, SiGe, SiC or SiO₂, and no other material's, passivant's or step's energy was checked."}, {"for": ["H₂"], "about": "Plane-wave PAW DFT, with waves that fade out about a cutoff of 510 eV and end at 561, the one k-point (¼, ¼, ¼) and 0.01 eV of Gaussian smearing. A learned potential proposed each route, and r²SCAN and HSE06 each relaxed its ends and its elastic band, unless a member's note says otherwise. The other hybrids are single points on HSE06's path, and the other functionals on r²SCAN's. Each member has its own lowest route, so the partner atoms can differ, as well as what the series changes. A route has a start and an end. Each is this route's own local minimum, with the reactants or the products side by side, and their lowest form can lie well under it. A site alone was relaxed once from the clean stack's structure, with no search for lower forms. Against 10 measured activation energies of H₂'s reaction with dangling bonds and of the H's loss, with zero-point terms, HSE06 was 0.35 eV off on average (16% of their size). That missed our marks, but beat predicting no change between like cases. The others' mean misses were: HISS 0.36 eV (17%), r²SCAN 0.39 eV (18%). At the Si and Ge of a channel, its barriers counted from H₂ in the gas were on average 0.33 eV too low (21%), and its energies to free an H atom 0.48 eV too high (18%). Some of the measured barriers count from H₂ dissolved in the oxide, which could move that first error by 0.1 eV (6%) either way. Those are all in Si, SiGe, SiC or SiO₂, and no other material's, passivant's or step's energy was checked."}], "members": [{"member": "H that leaves", "note": "The step is H in the O vacancy → the vacancy + H on a nearby anion, in a cell of charge +1. In r²SCAN another route's start, with the reactants placed otherwise, lies 0.18 eV under this one's, so the barrier from there is that much higher. In r²SCAN another route's end, with the products placed otherwise, lies 0.41 eV under this one's, so the barrier from there is that much higher.", "HSE06": 0.33, "HISS": 0.53, "r²SCAN": 0.34}, {"member": "H₂", "note": "The step is the O vacancy + H₂ → 2 H on its cations. The two paths differ in whether Ga4–O79 changes, so some of the functionals' spread may come from that.", "HSE06": -1.05, "HISS": -1.23, "r²SCAN": -0.92, "r²SCAN+rVV10": -0.88, "RPBE": -0.72}, {"member": "a proton that strips its H", "note": "The step is H in the O vacancy + H on a nearby anion → the vacancy + H₂, in a cell of charge +2. In HSE06 and r²SCAN an atom over 5 Å away moves by over 0.4 Å between the ends, so the energies may include a change in the stack itself. The two paths differ in whether In21–O82 changes, so some of the functionals' spread may come from that.", "HSE06": 1.14, "HISS": 1.09, "r²SCAN": 1.04}], "agreement": {"margin": 0.05, "all methods": {"on_each_member's_sign": {"agree": 3, "disagree": 0}, "on_each_pair's_order": {"agree": 3, "disagree": 0}}, "HISS against HSE06": {"on_each_member's_sign": {"agree": 3, "disagree": 0}, "on_each_pair's_order": {"agree": 3, "disagree": 0}, "mean_difference": -0.01, "mean_absolute_difference_as_percent_of_the_mean_size": 17.1, "mean_absolute_difference_in_changes_between_members_as_percent_of_their_mean_size": 17.4}, "r²SCAN against HSE06": {"on_each_member's_sign": {"agree": 3, "disagree": 0}, "on_each_pair's_order": {"agree": 3, "disagree": 0}, "mean_difference": 0.0133, "mean_absolute_difference_as_percent_of_the_mean_size": 9.5, "mean_absolute_difference_in_changes_between_members_as_percent_of_their_mean_size": 10.5}}}]}